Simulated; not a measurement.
{"formula": "Sc6CrRu5", "space_group": "Cmmm", "property": "plasma frequency and Fermi velocity", "method": {"name": "r²SCAN", "program": "The DFT code and BoltzTraP2 26.3.1", "known_error": "In our tests on 28 metals, its plasma frequencies missed the measured ones by 13% in the median and were mostly too high, most of all in the magnets Fe and FeSn, at 1.7 and 2.6 times the measured."}, "notes": ["BoltzTraP2 interpolated the bands from 4350 irreducible k-points. The sums over the Fermi surface are at 300 K, without spin–orbit coupling. The plasma frequency is Drude's, unscreened. All electrons are taken to have one mean free path λ, which isn't calculated. Correlations that make electrons heavier are left out.", "These are the figures of the magnetic order that is given, and can change much with that order.", "The remaining notes are on the crystal's structure and ground state.", "r²SCAN puts the magnetic metals Cr, Fe and Co too low in energy beside many of their compounds, so one that has been made can seem unstable, most of all where that element is among its competing phases.", "r²SCAN can give a metal moments that are too large, or that the real one lacks, and can choose the wrong order."], "values": {"plasma_frequency_eV": 4.44, "rms_fermi_velocity_1e5_m_per_s": 4.85, "resistivity_times_mean_free_path_1e-16_ohm_m2": 13.1, "lowest_plasma_frequency_eV": 4.33, "highest_plasma_frequency_eV": 4.64, "resistivity_times_mean_free_path_along_best_axis_1e-16_ohm_m2": 12.2, "resistivity_times_mean_free_path_along_worst_axis_1e-16_ohm_m2": 13.7}, "structure": {"cell": {"a": 4.536, "b": 13.659, "c": 6.464}, "sites": [["Sc", "4k", 0, 0, 0.263], ["Sc", "8n", 0, 0.3287, 0.2554], ["Cr", "2b", 0.5, 0, 0], ["Ru", "2c", 0.5, 0, 0.5], ["Ru", "4i", 0, 0.1616, 0], ["Ru", "4j", 0, 0.1666, 0.5]], "relaxed_in": "r²SCAN", "starting_structure": "a calculated one from the Alexandria database"}, "ground_state": {"method": "r²SCAN", "program": "dft", "energy_above_hull_meV_per_atom": 16, "magnetic_order": "antiferromagnetic"}, "notes_on_the_results": {"notes": ["The plasma frequency is 4.64 eV along c, 4.33 along b and 4.33 along a, with a root mean square of 4.44. On their own k-mesh, these sums have 0.53 states per eV and atom at the Fermi level.", "The resistivity times λ is 12.2 × 10⁻¹⁶ Ω m² along c, 13.5 along a and 13.7 along b, with a harmonic mean of 13.1."]}, "run_times": {"this_property": ["r²SCAN single point with band energies, 36 runs (24 atoms, 216 k-points, spin-polarised): from 67 s (bands at 50 k-points) to 2.6 min (bands at 160 k-points) on 16 vCPUs (AMD EPYC), summing to 74 min.", "BoltzTraP2, band interpolation and Boltzmann transport, 5 runs (24 atoms, 24 bands): from 4 s (50 irreducible k-points) to 23 s (1,748 irreducible k-points) on 4 vCPUs (Intel Xeon), summing to 47 s.", "BoltzTraP2, band interpolation and Boltzmann transport (24 atoms, 24 bands, 4,350 irreducible k-points): 71 s on 32 vCPUs (Intel Xeon).", "Together these used 20 vCPU-hours."]}}